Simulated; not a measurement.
{"formula": "Cu2ZrTeSeS", "space_group": "C2/m", "property": "relaxed structure and formation energy", "method": {"name": "r²SCAN", "program": "dft", "known_error": "On compounds other than oxides and halides in our tests, it missed measured formation enthalpies by 0.06 eV per atom and volumes by 1.6% on average. Its competing phases and elements may have used any of our builds. Put on one zero, their energies agreed within 0.13 meV per atom in nine of ten, but about one magnetic run in fifty ended in another state."}, "notes": ["A learned potential took the relaxation's first steps, and DFT finished it. No distortion of lower symmetry was looked for, except any that an order of spins or orbitals brings, so the crystal may be unstable against one.", "The values with spin–orbit coupling rest on a further run, with no atom moved. All the others leave it out.", "The hull is built from a list of measured and predicted phases of these elements, in the same method. Most of those were relaxed by a learned potential and then loosely by DFT, which in a few left the potential's cell as it was.", "In our tests the cohesive energies of 22 transition metals missed by 0.4 eV per atom on average, and a compound carries its elements' errors in proportion.", "A label such as Cu1 counts that element's sites, in the structure's order.", "Our list of phases has no other structure of this formula, so none was compared.", "r²SCAN puts Cu's and Ag's filled d levels too high, so such a compound's gap is typically 0.6 to 1.1 eV too narrow, and can close."], "caution": "Some of these results are doubtful; see the notes after them.", "structure": {"cell": {"a": 19.135, "b": 3.895, "c": 6.87, "beta": 96}, "sites": [["Cu", "4i", 0.0445, 0, 0.1557], ["Cu", "4i", 0.289, 0, 0.5396], ["Zr", "4i", 0.3439, 0, 0.9464], ["Te", "4i", 0.4202, 0, 0.6184], ["Se", "4i", 0.0888, 0, 0.8446], ["S", "4i", 0.2448, 0, 0.219]], "relaxed_in": "r²SCAN", "before_relaxation": {"source": "a calculated one from the Open Quantum Materials Database", "space_group": "C2/m", "cell": {"a": 19.248, "b": 3.895, "c": 6.852, "beta": 95.69}, "sites": [["Cu", "4i", 0.0458, 0, 0.1527], ["Cu", "4i", 0.2875, 0, 0.5547], ["Zr", "4i", 0.3442, 0, 0.9537], ["Te", "4i", 0.4198, 0, 0.6171], ["Se", "4i", 0.0881, 0, 0.835], ["S", "4i", 0.2448, 0, 0.2219]]}}, "values": {"formation_energy_eV_per_atom": -0.806, "energy_above_hull_meV_per_atom": 76, "cohesive_energy_eV_per_atom": 4.34, "band_gap_eV": 0.0, "states_at_fermi_level_per_eV_per_atom": 0.04, "unenhanced_sommerfeld_coefficient_mJ_per_K2_per_mol_of_atoms": 0.1, "density_g_per_cm3": 5.96, "volume_Å3_per_atom": 21.22, "magnetic_order": "none", "formation_energy_with_spin_orbit_eV_per_atom": -0.803, "band_gap_with_spin_orbit_eV": 0.0, "states_at_fermi_level_with_spin_orbit_per_eV_per_atom": 0.05, "dimensions_of_bonding": 3, "is_polar": false, "nearest_neighbours_Å": {"Cu–S": 2.28, "Cu–Se": 2.38, "Cu–Te": 2.51, "Zr–Se": 2.67}, "neighbours": {"Cu1": "2 Se at 2.38 and 2.55 Å, 2 Te at 2.54 Å, 1 Cu at 2.59 Å and 2 Zr at 3.03 Å [CuSe₂Te₂ tetrahedron, angles 100 to 117°]", "Cu2": "3 S (1 at 2.28 and 2 at 2.68 Å), 2 Cu at 2.48 Å, 1 Te at 2.51 Å and 1 Zr at 2.88 Å [CuS₃Te, with angles of 93, 100, 118 and 121°]", "Zr": "2 Se at 2.67 Å, 3 S (2 at 2.75 and 1 at 2.80 Å), 1 Te at 2.81 Å and 3 Cu (1 at 2.88 and 2 at 3.03 Å) [ZrSe₂S₃Te octahedron, angles 81 to 100°]", "Te": "3 Cu (1 at 2.51 and 2 at 2.54 Å) and 1 Zr at 2.81 Å", "Se": "2 Cu at 2.38 and 2.55 Å and 2 Zr at 2.67 Å", "S": "3 Cu (1 at 2.28 and 2 at 2.68 Å) and 3 Zr (2 at 2.75 and 1 at 2.80 Å)"}, "shortest_distances_of_other_pairs_Å": {"Zr–Zr": 3.9}, "lowest_mixture_of_other_formulas": [{"formula": "Cu7Te4", "space_group": "P-3m1", "share_of_atoms": 0.458, "formation_energy_eV_per_atom": -0.081, "structure_is_from": "OQMD"}, {"formula": "CuZr2S4", "space_group": "Fd-3m", "share_of_atoms": 0.292, "formation_energy_eV_per_atom": -1.546, "structure_is_from": "the Materials Project"}, {"formula": "ZrSe2", "space_group": "P-3m1", "share_of_atoms": 0.25, "formation_energy_eV_per_atom": -1.577, "structure_is_from": "the Materials Project"}], "energy_above_that_mixture_meV_per_atom": 76}, "notes_on_the_results": {"notes": ["The states at the Fermi level are averaged over about 0.1 eV. Its bands overlap so little that this average may be what gives it most of them, so they and the Sommerfeld coefficient are only rough.", "Through its 2 Te and 2 Se, Cu1 shares edges with 1 Cu and 2 Zr, and corners with 4 Cu (Cu–Te–Cu 100 to 109°) and 2 Zr. Through its 1 Te and 3 S, Cu2 shares a face with 1 Zr, edges with 2 Cu, and corners with 4 Cu (Cu–S/Te–Cu 93 to 109°) and 7 Zr. Through its 1 Te, 2 Se and 3 S, Zr shares a face with 1 Cu, edges with 2 Cu and 4 Zr, and corners with 9 Cu.", "The formation energy is relative to fcc Cu, ω-Zr (lower in r²SCAN than its usual form), trigonal Te, trigonal Se and orthorhombic S₈.", "No lower state came from starting with parallel spins.", "It has no gap, as the valence and conduction bands overlap, by at least 0.03 eV.", "With spin–orbit coupling it has no gap, as the valence and conduction bands overlap by at least 0.03 eV. Without it there is none, as they overlap by at least 0.03 eV. The two overlaps come from different k-points, so a change in them needn't all be the coupling's."]}, "run_times": {"relaxation_and_ground_state": ["The learned potential PET-MAD, first guess at the structure, which DFT may not use (12 atoms): 10 s on 4 vCPUs (Intel Xeon).", "r²SCAN single point, 2 runs (12 atoms): 18 s (135 k-points, light settings) and 25 s (36 k-points, spin-polarised) on 4 vCPUs (Intel Xeon).", "r²SCAN single point, 3 runs (12 atoms): from 11 s (135 k-points, spin-polarised, light settings) to 19 s (400 k-points) on 16 vCPUs (Intel Xeon), summing to 48 s.", "r²SCAN relaxation (12 atoms, 160 k-points, 7 steps): 21 s on 16 vCPUs (Intel Xeon).", "r²SCAN single point with band energies, 2 runs (12 atoms, 200 k-points): 12 s (bands at 10 k-points) and 34 s (bands at 254 k-points) on 16 vCPUs (Intel Xeon).", "r²SCAN single point with density of states (12 atoms, 100 k-points, 800-point k-mesh for the density of states): 12 s on 16 vCPUs (AMD EPYC).", "r²SCAN+SOC single point with density of states (12 atoms, 100 k-points, 800-point k-mesh for the density of states): 9.4 min on 16 vCPUs (Intel Xeon).", "r²SCAN+SOC single point with band energies (12 atoms, 100 k-points, bands at 12 k-points): 13 s on 16 vCPUs (AMD EPYC).", "Together these used 3.2 vCPU-hours."]}}